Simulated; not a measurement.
{"formula": "CuHg2BS4", "space_group": "I-4", "property": "point defect", "of": {"defect": "Li on Hg's site", "site": ["Hg", "2c", 0, 0.5, 0.25]}, "method": {"name": "r²SCAN supercell at one k-point, searched from several starting structures in PBEsol, corrected for its size, and set against HSE06's band edges", "program": "VASP 6.6.1, with our DFT code for the band edges and the permittivity, and pydefect 0.10.1 for the correction", "known_error": "Twenty-four acceptors' levels were 0.26 eV from measured ones on average, and mostly too deep; formation energies were 0.5 eV off for Schottky and Frenkel pairs, nearly all in halides, and a like calculation of neutral oxygen vacancies was 0.8 eV off."}, "notes": ["Only the nearest neighbours are listed, so longer bonds may be left out.", "The remaining notes are on the crystal's structure and ground state.", "r²SCAN puts Cu's and Ag's filled d levels too high, so such a compound's gap is typically 0.6 to 1.1 eV too narrow, and can close."], "caution": "Some of these results are doubtful; see the notes after them.", "structure": {"cell": {"a": 5.493, "c": 10.195}, "sites": [["Cu", "2a", 0, 0, 0], ["Hg", "2b", 0, 0, 0.5], ["Hg", "2c", 0, 0.5, 0.25], ["B", "2d", 0, 0.5, 0.75], ["S", "8g", 0.1786, 0.2794, 0.8638]], "relaxed_in": "r²SCAN", "starting_structure": "a calculated one from the Alexandria database"}, "values": {"host_band_gap_eV": 1.25, "stable_charges": [0, -1], "transition_levels": [{"charges": "0/-1", "above_valence_band_eV": 0.03, "below_conduction_band_eV": 1.23, "kind": "shallow acceptor"}], "formation_energy_with_fermi_level_at_valence_band_top_eV": {"0": 0.63, "-1": 0.66}, "formation_energy_with_fermi_level_in_mid_gap_eV": 0.03, "growth_for_these_energies": {"favours_the_defect": "most", "chemical_potentials_from_elements_at_0_K_eV": {"Li": -2.17, "Hg": 0.0}, "in_equilibrium_with": ["the phases into which the crystal would decompose, in its place", "elemental Hg", "solid HgS from the Materials Project", "solid CuBS₂ from the Materials Project", "solid Cu₃BS₄ from Alexandria", "solid Li₅B₇S₁₃ from the Materials Project"]}}, "ground_state": {"method": "r²SCAN", "program": "our DFT code", "energy_above_hull_meV_per_atom": 34, "magnetic_order": "none"}, "notes_on_the_results": {"notes": ["Charges from +1 to −1 were calculated, in a supercell of 48 atoms whose images lie 10.1 Å apart. There, at one mean-value k-point, away from Γ, VASP relaxed nine defect structures with PBEsol, and then, with r²SCAN, the best at each charge that the defect held. A relaxation stops, often at its first step in the second functional, once it is predicted to gain under 4 meV more in the first or 8 meV in the second, and that gain is counted. One that runs out of steps may have up to 50 meV left. The size correction (after Kumagai and Oba) uses a static permittivity of 17.2 to 19.8 by axis, from our DFT code's perturbation theory with r²SCAN. That functional gives this crystal a direct gap of only 0.44 eV, so the permittivity is a rough one, from a coarse k-mesh that avoids the points of high symmetry. Of two sites it is on the one that is lowest at a charge of −1, by 0.15 eV in PBEsol. Its other charges were started only there, and on another site its levels may differ.", "Aligned by the mean electrostatic potential, HSE06's valence-band top lies 0.59 eV below r²SCAN's, and its conduction-band bottom 0.21 eV above r²SCAN's, whose gap is 0.45 eV with the supercell's settings. These values leave out spin–orbit coupling, which hardly changes the ground state's gap. Unless it is said below, a deep level stays put while those edges move, so its depth changes by that edge's shift.", "The level (0/−1) is shallow: no deeper state of its hole was found by a search that began in PBEsol, and a hydrogen-like model with a calculated band mass of 0.63 free-electron masses binds it by roughly 0.026 eV.", "At a charge of −1, it has 4 S at 2.51 Å, where Hg had 4 S at 2.61 Å.", "These energies put the crystal 34 meV per atom above its competing phases of other formulas, so it is taken as level with them, which narrows the chemical potentials' range or fixes them.", "With the Fermi level less than 0.59 eV below the conduction-band bottom its energy is below zero, so it would form until it had pushed the Fermi level back."]}, "run_times": {"this_property": ["Our DFT code, HSE06 single point with band energies (8 atoms, 5×5×5 k-mesh, bands at 2 k-points): 1.9 min on 16 vCPUs (Intel Xeon).", "Our DFT code, r²SCAN single point with band energies (8 atoms, 128 k-points, bands at 4 k-points): 4 s on 4 vCPUs (AMD EPYC 9R45).", "Our DFT code, r²SCAN DFPT permittivity and Born charges with their ground state (8 atoms, 4×4×4 k-mesh): 3.5 min on 4 vCPUs (AMD EPYC 9R14).", "Our DFT code, r²SCAN DFPT Γ-point phonons with their ground state (8 atoms, 4×4×4 k-mesh): 15 min on 4 vCPUs (AMD EPYC 9R45).", "pydefect, finite-size charge corrections, 8 runs: 2 s each on 4 vCPUs (Intel Xeon), summing to 16 s.", "Its runs, timed or not, include those on the perfect crystal, and any on an element, but not those behind its hull of competing phases."]}}